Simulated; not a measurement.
{"formula": "CsFePdF6", "space_group": "P312", "property": "magnetic ground state among collinear orders", "method": {"name": "r²SCAN+U (U = 2.5 eV on Fe)", "program": "dft", "known_error": "On oxides and halides with a U in our tests, it told rightly whether a magnet has a net moment or is an antiferromagnet in 158 of 184, missed measured ordered moments by 0.3 μB on average, and gave an order to 10 of 11 that really have none. Its competing phases and elements may have used any of our builds. Put on one zero, their energies agreed within 0.13 meV per atom in nine of ten, but about one magnetic run in fifty ended in another state."}, "notes": ["The moments are spins alone, and a site's is that within a sphere whose radius is about 0.4 of its atom's shortest bond."], "caution": "Some of these results are doubtful; see the notes after them.", "values": {"magnetic_order": "ferrimagnetic", "kind_of_order_is_decided_in_this_method": false, "net_moment_μB_per_formula_unit": 3.0, "magnetisation_T": 0.2, "site_moments_μB": {"Fe": 4.09, "Pd": -1.42}, "list_of_orders": [{"order": "parallel spins on Fe with Pd opposed", "energy_meV_per_magnetic_atom": -7.9}, {"order": "spins opposed in all of the Fe–Pd pairs at 3.20 Å and all of the Fe–Fe pairs at 6.48 Å", "energy_meV_per_magnetic_atom": -7.9}, {"order": "spins opposed in 2/3 of the Fe–Pd pairs at 3.20 Å and all of the Fe–Fe pairs at 6.48 Å", "energy_meV_per_magnetic_atom": -5.5}, {"order": "parallel spins", "energy_meV_per_magnetic_atom": 0}]}, "structure": {"cell": {"a": 5.583, "c": 6.417}, "sites": [["Cs", "1a", 0, 0, 0], ["Fe", "1d", "1/3", "2/3", 0.5], ["Pd", "1f", "2/3", "1/3", 0.5], ["F", "6l", 0.0309, 0.393, 0.6705]], "relaxed_in": "r²SCAN+U (U = 2.5 eV on Fe)", "starting_structure": "a calculated one from the Alexandria database"}, "ground_state": {"method": "r²SCAN+U", "program": "dft", "energy_above_hull_meV_per_atom": 43}, "notes_on_the_results": {"notes": ["By their coarse meshes of k-points, the list's energies can be several meV off.", "The crystal lies 43 meV per atom above another structure of this formula, one from our own calculations in space group Imma.", "The magnetic order is undecided, since the lowest states are too close to rank with confidence. One of them has opposed spins and no net moment, and the values are for another. Spins are opposed in all of the Fe–Pd pairs at 3.22 Å.", "This is the lowest state found from nine collinear starts. The list's distances and energies, per Fe or Pd atom, are from rougher runs with fewer k-points, on the structure relaxed from parallel spins. With the two compared states relaxed and with the full k-points, the best other state lies within 0.1 meV per Fe or Pd atom of it. The list leaves out further states, from −5.5 up.", "The crystal has moments on Pd, which has no U, and in our tests on such compounds the gap in r²SCAN+U was typically a third of HSE06's."]}}